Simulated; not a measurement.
{"formula": "SrIn4", "space_group": "C2/m", "property": "orbital make-up of the electronic states", "method": {"name": "r²SCAN, with Löwdin's projections of the states", "program": "our DFT code", "known_error": "In our tests on 61 crystals, our DFT code and VASP agreed within 0.05 eV on a centre and 1 point on a share nine times in ten, but another choice of orbitals often changes a share by 10 to 60% of itself, and typically moves a centre by 0.1 eV, or by 0.3 for an early metal's d and 0.7 for a metal's p."}, "notes": ["Our DFT code projects the states on free atoms' orbitals, made orthogonal by Löwdin's method, and our own script averages over energy, so counts and shares are approximate.", "A shell's centre is the mean energy of the middle 80% of its filled states, over all its element's atoms, and its marks are the means around their 10% and 90% points. Its count includes its share of the bonds, so a formally empty shell has one too.", "Energies are from the Fermi level, and states are counted down to −17 eV. A shell may have gaps between its marks, so its centre is a mean and needn't be a level. Weight in a distant band can pull a mark far out, and the centre too.", "Densities of states are of both spins, and are converged to about 5%, except beside narrow peaks and in dips. Those at the Fermi level are averaged over about 0.1 eV, so beside a steep edge they take in its tail.", "The rest of the states lies in shells that aren't named, such as most elements' outer s, or in no orbital, as between the atoms. Most metals' empty p shells aren't projected on, so their neighbours' counts and shares take in part of that weight.", "The empty d shell of Sr is projected on for the shares, and not for the counts.", "The d shell of Sr is wide enough to take in part of the neighbours' states, so its weight at the Fermi level can be too high.", "These states are calculated without spin–orbit coupling, which would split In 5p."], "values": {"filled_shells": {"In 5s": {"electrons_per_atom": 1.2, "centre_eV": -5.68, "lower_mark_eV": -8.4, "upper_mark_eV": -2.0}, "In 5p": {"electrons_per_atom": 2.2, "centre_eV": -2.9, "lower_mark_eV": -7.0, "upper_mark_eV": -0.7}}, "states_at_the_fermi_level_per_eV_per_atom": 0.32, "mean_states_per_eV_per_atom_in_ranges_from_the_fermi_level": {"−1.5 to 0 eV": 0.41, "−0.3 to 0 eV": 0.29, "0 to 0.3 eV": 0.35, "0 to 1.5 eV": 0.45}, "shares_at_the_fermi_level_percent": {"In 5p": 67, "In 5s": 15, "Sr 4d": 13, "the rest": 4}, "states_at_the_fermi_level_per_eV_per_atom_of_its_element": {"Sr 4d": 0.21, "In 5s": 0.061, "In 5p": 0.27}}, "structure": {"cell": {"a": 12.35, "b": 5.133, "c": 9.957, "beta": 115.39}, "sites": [["Sr", "4i", 0.1597, 0, 0.2144], ["In", "4i", 0.1478, 0, 0.562], ["In", "4i", 0.1648, 0, 0.8658], ["In", "4i", 0.4272, 0, 0.5917], ["In", "4i", 0.4307, 0, 0.0853]], "relaxed_in": "r²SCAN", "starting_structure": "a calculated one from the Materials Project"}, "ground_state": {"method": "r²SCAN", "program": "our DFT code", "energy_above_hull_meV_per_atom": 0, "magnetic_order": "none"}, "notes_on_the_results": {"notes": ["Within 1.5 eV of the Fermi level the density of states, per eV and atom and averaged over about 0.1 eV, is highest (0.65) at the upper end of that range. Within 1.5 eV of the Fermi level it is lowest (0.28) at −0.20 eV."]}, "run_times": {"this_property": ["Our DFT code, r²SCAN single point with density of states, 2 runs (10 atoms, 8×8×8 k-mesh, 15×15×15 k-mesh for the density of states): 1.9 min each on 16 vCPUs (AMD EPYC).", "Of these, the runs added for the analysis of the shells (methods run: r²SCAN) used 30 vCPU-minutes.", "Of these, the runs added for the analysis of the Fermi level (methods run: r²SCAN) used 30 vCPU-minutes.", "A calculation may also rest on runs that weren't added for it."]}}